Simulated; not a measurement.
{"formula": "CoPd6Cu", "space_group": "Fm-3m", "property": "plasma frequency and Fermi velocity", "method": {"name": "r²SCAN", "program": "The DFT code and BoltzTraP2 26.3.1", "known_error": "In our tests on 28 metals, its plasma frequencies missed the measured ones by 13% in the median and were mostly too high, most of all in the magnets Fe and FeSn, at 1.7 and 2.6 times the measured."}, "notes": ["BoltzTraP2 interpolated the bands from 1059 irreducible k-points. The sums over the Fermi surface are at 300 K, without spin–orbit coupling. The plasma frequency is Drude's, unscreened. All electrons are taken to have one mean free path λ, which isn't calculated. Correlations that make electrons heavier are left out.", "These are the figures of the magnetic order that is given, and can change much with that order.", "The remaining notes are on the crystal's structure and ground state.", "r²SCAN puts the magnetic metals Cr, Fe and Co too low in energy beside many of their compounds, so one that has been made can seem unstable, most of all where that element is among its competing phases.", "r²SCAN can give a metal moments that are too large, or that the real one lacks, and can choose the wrong order."], "structure": {"cell": {"a": 7.688}, "sites": [["Co", "4a", 0, 0, 0], ["Pd", "24d", 0, 0.25, 0.25], ["Cu", "4b", 0.5, 0.5, 0.5]], "relaxed_in": "r²SCAN", "starting_structure": "a calculated one, made by putting other elements into a structure from the Materials Project or the Crystallography Open Database and relaxing it with the learned potential PET-OMat"}, "values": {"plasma_frequency_eV": 5.67, "rms_fermi_velocity_1e5_m_per_s": 3.88, "resistivity_times_mean_free_path_1e-16_ohm_m2": 7.75, "spin_polarisation_of_current_percent": 37}, "ground_state": {"method": "r²SCAN", "program": "dft", "energy_above_hull_meV_per_atom": 30, "magnetic_order": "ferromagnetic"}, "notes_on_the_results": {"notes": ["The mean plasma frequency is 4.70 eV for the majority spin and 3.18 eV for the minority spin, which add in squares. In these sums the two spins have 0.30 and 0.86 states per eV and atom, with root-mean-square velocities of 6.36 and 2.52 × 10⁵ m/s. With one relaxation time, the current's spin polarisation is 37%, in favour of the majority spin."]}, "run_times": {"this_property": ["r²SCAN single point with band energies, 2 runs (8 atoms, 9×9×9 k-mesh, spin-polarised): 28 s (bands at 35 k-points) and 32 s (bands at 72 k-points) on 4 vCPUs (AMD EPYC).", "r²SCAN single point with band energies, 9 runs (8 atoms, 9×9×9 k-mesh, spin-polarised): from 15 s to 28 s (both of those: bands at 353 k-points) on 16 vCPUs (AMD EPYC), summing to 3.1 min.", "BoltzTraP2, band interpolation and Boltzmann transport, 5 runs (8 atoms, 23 bands): from 42 s (35 irreducible k-points) to 82 s (1,059 irreducible k-points) on 4 vCPUs (AMD EPYC), summing to 4.5 min.", "Together these used 72 vCPU-minutes."]}}